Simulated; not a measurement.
{"series": "A metal's adatom takes a ligand from the terrace and desorbs (the element that it takes: F; the atoms of that element that it already has: 0; its other ligands, which are O atoms: 1; the atoms of that element on the cell's terrace: 4)", "what_changes": "the metal and its face", "about": "These values are gathered from the members' own records, and the series may have further members that aren't given here. A pair of members is compared in the methods that have both. The methods disagree on it if two put it in opposite orders, each by more than any stated margin, and it's otherwise too close to tell if one is within that margin. Signs are counted likewise. A percentage is null where the mean size is within the margin. Agreement between methods doesn't show that they're right.", "quantities": [{"quantity": "the barrier to the ligand's uptake, from the lowest earlier minimum, in eV", "methods_and_checks": [{"for": ["Mo on Mo(110)", "Nb on Nb(110)", "Ru on Ru(0001)", "Ta on Ta(110)", "W on W(110)"], "about": "Plane-wave PAW DFT on slabs in the DFT code, with no zero-point terms. A learned potential proposed the structures, r²SCAN+rVV10 converged them, and any other method is a single point on those. This sort of step hasn't been checked against measurements. In a related check of 14 measured bonds of H, O, Cl and I atoms to metals, r²SCAN+rVV10 overbound by a mean 12% (28% in the four with a halogen), where RPBE erred by 5%. RPBE has no dispersion term, so can put a state that dispersion binds, as it does a large adsorbed molecule, far too high. The methods' agreement is therefore also counted without it. Each member's path starts from just one arrangement. So a difference of several tenths of an eV, or as much as a barrier itself, may only reflect the side from which the ligand comes, or a missed path."}, {"for": ["Ru on Ru(10-10)"], "about": "Plane-wave PAW DFT on slabs in the DFT code, with no zero-point terms. A learned potential proposed the structures, r²SCAN+rVV10 converged them, and any other method is a single point on those. This sort of step hasn't been checked against measurements. In a related check of 14 measured bonds of H, O, Cl and I atoms to metals, r²SCAN+rVV10 overbound by a mean 12% (28% in the four with a halogen), where RPBE erred by 5%. The methods' agreement is therefore also counted without them. Each member's path starts from just one arrangement. So a difference of several tenths of an eV, or as much as a barrier itself, may only reflect the side from which the ligand comes, or a missed path."}], "members": [{"member": "Mo on Mo(110)", "note": "Its own record lists a doubt. It counts from a form of the surface 0.12 eV below the prepared one. Its path ends 0.24 eV above the lowest adsorbed product found.", "r²SCAN+rVV10": 0.44, "rev-vdW-DF2": 0.3, "RPBE": 0.19}, {"member": "Nb on Nb(110)", "note": "Its own record lists a doubt. It counts from a form of the surface 0.29 eV below the prepared one.", "r²SCAN+rVV10": 0.47, "rev-vdW-DF2": 0.37, "RPBE": 0.31}, {"member": "Ru on Ru(0001)", "note": "Its own record lists a doubt. Its saddle is very loose, or another motion's. At the barrier's saddle another adsorbed F moves most. The new bond forms over another saddle than the barrier's, which r²SCAN+rVV10 puts at +0.20 eV from the surface before the step.", "r²SCAN+rVV10": 0.25, "rev-vdW-DF2": 0.27, "RPBE": 0.26}, {"member": "Ru on Ru(10-10)", "note": "Its own record lists a doubt. The barrier's saddle is that of the approach across the terrace, with the new bond's atoms still 3.9 Å apart. Its path ends 0.64 eV above the lowest adsorbed product found.", "r²SCAN+rVV10": 0.15, "rev-vdW-DF2": 0.11, "RPBE": 0.04}, {"member": "Ta on Ta(110)", "note": "Its own record lists a doubt. It counts from a form of the surface 0.28 eV below the prepared one. Its path ends 0.53 eV above the lowest adsorbed product found.", "r²SCAN+rVV10": 0.64, "rev-vdW-DF2": 0.5, "RPBE": 0.56}, {"member": "W on W(110)", "note": "Its own record lists a doubt. The barrier's saddle is that of the approach across the terrace, with the new bond's atoms still 3.1 Å apart. The barrier counts from before a move of 1.5 Å to the path's start, whose own saddle wasn't located. Its path ends 0.22 eV above the lowest adsorbed product found. ", "r²SCAN+rVV10": 0.46, "rev-vdW-DF2": 0.38, "RPBE": 0.27}], "agreement": {"margin": 0.03, "rev-vdW-DF2 against r²SCAN+rVV10": {"on_each_member's_sign": {"agree": 6, "disagree": 0}, "on_each_pair's_order": {"agree": 11, "disagree": 0, "too_close_to_tell": 4}, "mean_difference": -0.08, "mean_absolute_difference_as_percent_of_the_mean_size": 21.6, "mean_absolute_difference_in_changes_between_members_as_percent_of_their_mean_size": 35.8}, "RPBE against r²SCAN+rVV10": {"on_each_member's_sign": {"agree": 6, "disagree": 0}, "on_each_pair's_order": {"agree": 10, "disagree": 1, "too_close_to_tell": 4}, "mean_difference": -0.13, "mean_absolute_difference_as_percent_of_the_mean_size": 33.2, "mean_absolute_difference_in_changes_between_members_as_percent_of_their_mean_size": 53.7}}}, {"quantity": "the reaction energy of the ligand's uptake, to the lowest adsorbed product found, in eV", "methods_and_checks": [{"for": ["Mo on Mo(110)", "Nb on Nb(110)", "Ru on Ru(0001)", "Ta on Ta(110)", "W on W(110)"], "about": "Plane-wave PAW DFT on slabs in the DFT code, with no zero-point terms. A learned potential proposed the structures, r²SCAN+rVV10 converged them, and any other method is a single point on those. This sort of step hasn't been checked against measurements. In a related check of 14 measured bonds of H, O, Cl and I atoms to metals, r²SCAN+rVV10 overbound by a mean 12% (28% in the four with a halogen), where RPBE erred by 5%. RPBE has no dispersion term, so can put a state that dispersion binds, as it does a large adsorbed molecule, far too high. The methods' agreement is therefore also counted without it."}, {"for": ["Ru on Ru(10-10)"], "about": "Plane-wave PAW DFT on slabs in the DFT code, with no zero-point terms. A learned potential proposed the structures, r²SCAN+rVV10 converged them, and any other method is a single point on those. This sort of step hasn't been checked against measurements. In a related check of 14 measured bonds of H, O, Cl and I atoms to metals, r²SCAN+rVV10 overbound by a mean 12% (28% in the four with a halogen), where RPBE erred by 5%. The methods' agreement is therefore also counted without them."}], "members": [{"member": "Mo on Mo(110)", "note": "Its own record lists a doubt. It counts from a form of the surface 0.12 eV below the prepared one.", "r²SCAN+rVV10": -0.41, "rev-vdW-DF2": -0.55, "RPBE": -0.8}, {"member": "Nb on Nb(110)", "note": "Its own record lists a doubt. It counts from a form of the surface 0.29 eV below the prepared one.", "r²SCAN+rVV10": 0.03, "rev-vdW-DF2": -0.08, "RPBE": -0.15}, {"member": "Ru on Ru(0001)", "note": "Its own record lists a doubt.", "r²SCAN+rVV10": -0.57, "rev-vdW-DF2": -0.57, "RPBE": -0.58}, {"member": "Ru on Ru(10-10)", "note": "Its own record lists a doubt.", "r²SCAN+rVV10": -0.67, "rev-vdW-DF2": -0.71, "RPBE": -0.69}, {"member": "Ta on Ta(110)", "note": "Its own record lists a doubt. It counts from a form of the surface 0.28 eV below the prepared one.", "r²SCAN+rVV10": -0.39, "rev-vdW-DF2": -0.54, "RPBE": -0.84}, {"member": "W on W(110)", "note": "Its own record lists a doubt.", "r²SCAN+rVV10": -1.03, "rev-vdW-DF2": -0.96, "RPBE": -1.23}], "agreement": {"margin": 0.03, "all methods but RPBE": {"on_each_member's_sign": {"agree": 5, "disagree": 0, "too_close_to_tell": 1}, "on_each_pair's_order": {"agree": 12, "disagree": 0, "too_close_to_tell": 3}}, "all methods": {"on_each_member's_sign": {"agree": 5, "disagree": 0, "too_close_to_tell": 1}, "on_each_pair's_order": {"agree": 10, "disagree": 4, "too_close_to_tell": 1}}, "rev-vdW-DF2 against r²SCAN+rVV10": {"on_each_member's_sign": {"agree": 5, "disagree": 0, "too_close_to_tell": 1}, "on_each_pair's_order": {"agree": 12, "disagree": 0, "too_close_to_tell": 3}, "mean_difference": -0.0617, "mean_absolute_difference_as_percent_of_the_mean_size": 16.5, "mean_absolute_difference_in_changes_between_members_as_percent_of_their_mean_size": 25.2}, "RPBE against r²SCAN+rVV10": {"on_each_member's_sign": {"agree": 5, "disagree": 0, "too_close_to_tell": 1}, "on_each_pair's_order": {"agree": 10, "disagree": 4, "too_close_to_tell": 1}, "mean_difference": -0.208, "mean_absolute_difference_as_percent_of_the_mean_size": 40.3, "mean_absolute_difference_in_changes_between_members_as_percent_of_their_mean_size": 52.9}}}, {"quantity": "the desorption energy of the lowest adsorbed product found, in eV", "methods_and_checks": [{"for": ["Mo on Mo(110)", "Nb on Nb(110)", "Ru on Ru(0001)", "Ta on Ta(110)", "W on W(110)"], "about": "Plane-wave PAW DFT on slabs in the DFT code, with no zero-point terms. A learned potential proposed the structures, r²SCAN+rVV10 converged them, and any other method is a single point on those. This sort of step hasn't been checked against measurements. In a related check of 14 measured bonds of H, O, Cl and I atoms to metals, r²SCAN+rVV10 overbound by a mean 12% (28% in the four with a halogen), where RPBE erred by 5%. RPBE has no dispersion term, so can put a state that dispersion binds, as it does a large adsorbed molecule, far too high. The methods' agreement is therefore also counted without it."}, {"for": ["Ru on Ru(10-10)"], "about": "Plane-wave PAW DFT on slabs in the DFT code, with no zero-point terms. A learned potential proposed the structures, r²SCAN+rVV10 converged them, and any other method is a single point on those. This sort of step hasn't been checked against measurements. In a related check of 14 measured bonds of H, O, Cl and I atoms to metals, r²SCAN+rVV10 overbound by a mean 12% (28% in the four with a halogen), where RPBE erred by 5%. The methods' agreement is therefore also counted without them."}], "members": [{"member": "Mo on Mo(110)", "note": "Its own record lists a doubt.", "r²SCAN+rVV10": 5.77, "rev-vdW-DF2": 5.73, "RPBE": 4.49}, {"member": "Nb on Nb(110)", "note": "Its own record lists a doubt.", "r²SCAN+rVV10": 5.53, "rev-vdW-DF2": 5.23, "RPBE": 3.91}, {"member": "Ru on Ru(0001)", "note": "Its own record lists a doubt.", "r²SCAN+rVV10": 5.2, "rev-vdW-DF2": 5.11, "RPBE": 3.76}, {"member": "Ru on Ru(10-10)", "note": "Its own record lists a doubt.", "r²SCAN+rVV10": 6.15, "rev-vdW-DF2": 6.08, "RPBE": 4.71}, {"member": "Ta on Ta(110)", "note": "Its own record lists a doubt.", "r²SCAN+rVV10": 6.25, "rev-vdW-DF2": 5.74, "RPBE": 4.92}, {"member": "W on W(110)", "note": "Its own record lists a doubt.", "r²SCAN+rVV10": 6.68, "rev-vdW-DF2": 6.46, "RPBE": 5.37}], "agreement": {"margin": 0.03, "all methods but RPBE": {"on_each_member's_sign": {"agree": 6, "disagree": 0}, "on_each_pair's_order": {"agree": 13, "disagree": 1, "too_close_to_tell": 1}}, "all methods": {"on_each_member's_sign": {"agree": 6, "disagree": 0}, "on_each_pair's_order": {"agree": 13, "disagree": 1, "too_close_to_tell": 1}}, "rev-vdW-DF2 against r²SCAN+rVV10": {"on_each_member's_sign": {"agree": 6, "disagree": 0}, "on_each_pair's_order": {"agree": 13, "disagree": 1, "too_close_to_tell": 1}, "mean_difference": -0.205, "mean_absolute_difference_as_percent_of_the_mean_size": 3.5, "mean_absolute_difference_in_changes_between_members_as_percent_of_their_mean_size": 31.9}, "RPBE against r²SCAN+rVV10": {"on_each_member's_sign": {"agree": 6, "disagree": 0}, "on_each_pair's_order": {"agree": 15, "disagree": 0}, "mean_difference": -1.4, "mean_absolute_difference_as_percent_of_the_mean_size": 23.7, "mean_absolute_difference_in_changes_between_members_as_percent_of_their_mean_size": 22.1}}}, {"quantity": "the reaction energy, to the product in the gas, in eV", "methods_and_checks": [{"for": ["Mo on Mo(110)", "Nb on Nb(110)", "Ru on Ru(0001)", "Ta on Ta(110)", "W on W(110)"], "about": "Plane-wave PAW DFT on slabs in the DFT code, with no zero-point terms. A learned potential proposed the structures, r²SCAN+rVV10 converged them, and any other method is a single point on those. This sort of step hasn't been checked against measurements. In a related check of 14 measured bonds of H, O, Cl and I atoms to metals, r²SCAN+rVV10 overbound by a mean 12% (28% in the four with a halogen), where RPBE erred by 5%. RPBE has no dispersion term, so can put a state that dispersion binds, as it does a large adsorbed molecule, far too high. The methods' agreement is therefore also counted without it."}, {"for": ["Ru on Ru(10-10)"], "about": "Plane-wave PAW DFT on slabs in the DFT code, with no zero-point terms. A learned potential proposed the structures, r²SCAN+rVV10 converged them, and any other method is a single point on those. This sort of step hasn't been checked against measurements. In a related check of 14 measured bonds of H, O, Cl and I atoms to metals, r²SCAN+rVV10 overbound by a mean 12% (28% in the four with a halogen), where RPBE erred by 5%. The methods' agreement is therefore also counted without them."}], "members": [{"member": "Mo on Mo(110)", "note": "Its own record lists a doubt. It counts from a form of the surface 0.12 eV below the prepared one.", "r²SCAN+rVV10": 5.36, "rev-vdW-DF2": 5.18, "RPBE": 3.69}, {"member": "Nb on Nb(110)", "note": "Its own record lists a doubt. It counts from a form of the surface 0.29 eV below the prepared one.", "r²SCAN+rVV10": 5.56, "rev-vdW-DF2": 5.15, "RPBE": 3.76}, {"member": "Ru on Ru(0001)", "note": "Its own record lists a doubt.", "r²SCAN+rVV10": 4.63, "rev-vdW-DF2": 4.53, "RPBE": 3.17}, {"member": "Ru on Ru(10-10)", "note": "Its own record lists a doubt.", "r²SCAN+rVV10": 5.48, "rev-vdW-DF2": 5.37, "RPBE": 4.01}, {"member": "Ta on Ta(110)", "note": "Its own record lists a doubt. It counts from a form of the surface 0.28 eV below the prepared one.", "r²SCAN+rVV10": 5.86, "rev-vdW-DF2": 5.2, "RPBE": 4.09}, {"member": "W on W(110)", "note": "Its own record lists a doubt.", "r²SCAN+rVV10": 5.64, "rev-vdW-DF2": 5.5, "RPBE": 4.14}], "agreement": {"margin": 0.03, "all methods but RPBE": {"on_each_member's_sign": {"agree": 6, "disagree": 0}, "on_each_pair's_order": {"agree": 10, "disagree": 3, "too_close_to_tell": 2}}, "all methods": {"on_each_member's_sign": {"agree": 6, "disagree": 0}, "on_each_pair's_order": {"agree": 10, "disagree": 3, "too_close_to_tell": 2}}, "rev-vdW-DF2 against r²SCAN+rVV10": {"on_each_member's_sign": {"agree": 6, "disagree": 0}, "on_each_pair's_order": {"agree": 10, "disagree": 3, "too_close_to_tell": 2}, "mean_difference": -0.267, "mean_absolute_difference_as_percent_of_the_mean_size": 4.9, "mean_absolute_difference_in_changes_between_members_as_percent_of_their_mean_size": 52.9}, "RPBE against r²SCAN+rVV10": {"on_each_member's_sign": {"agree": 6, "disagree": 0}, "on_each_pair's_order": {"agree": 13, "disagree": 2}, "mean_difference": -1.61, "mean_absolute_difference_as_percent_of_the_mean_size": 29.7, "mean_absolute_difference_in_changes_between_members_as_percent_of_their_mean_size": 39.2}}}]}